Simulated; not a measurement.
{"formula": "Sc10Ge3Sb3", "space_group": "P-62m", "property": "orbital make-up of the electronic states", "method": {"name": "r²SCAN, with Löwdin's projections of the states", "program": "our DFT code", "known_error": "In our tests on 61 crystals, our DFT code and VASP agreed within 0.05 eV on a centre and 1 point on a share nine times in ten, but another choice of orbitals often changes a share by 10 to 60% of itself, and typically moves a centre by 0.1 eV, or by 0.3 for an early metal's d and 0.7 for a metal's p."}, "notes": ["Our DFT code projects the states on free atoms' orbitals, made orthogonal by Löwdin's method, and our own script averages over energy, so counts and shares are approximate.", "A shell's centre is the mean energy of the middle 80% of its filled states, over all its element's atoms, and its marks are the means around their 10% and 90% points. Its count includes its share of the bonds, so a formally empty shell has one too.", "Energies are from the Fermi level, and states are counted down to −17 eV. A shell may have gaps between its marks, so its centre is a mean and needn't be a level. Weight in a distant band can pull a mark far out, and the centre too.", "Densities of states are of both spins, and are converged to about 5%, except beside narrow peaks and in dips. Those at the Fermi level are averaged over about 0.1 eV, so beside a steep edge they take in its tail.", "The rest of the states lies in shells that aren't named, such as most elements' outer s, or in no orbital, as between the atoms. Most metals' empty p shells aren't projected on, so their neighbours' counts and shares take in part of that weight.", "The d shell of Sc is wide enough to take in part of the neighbours' states, so its weight in the filled states and at the Fermi level can be too high.", "These states are calculated without spin–orbit coupling, which would split Sb 5p."], "values": {"filled_shells": {"Sc 3d": {"electrons_per_atom": 1.9, "centre_eV": -1.75, "lower_mark_eV": -5.5, "upper_mark_eV": -0.2}, "Ge 4s": {"electrons_per_atom": 1.5, "centre_eV": -8.71, "lower_mark_eV": -9.4, "upper_mark_eV": -6.7}, "Ge 4p": {"electrons_per_atom": 3.4, "centre_eV": -2.53, "lower_mark_eV": -4.6, "upper_mark_eV": -1.4}, "Sb 5s": {"electrons_per_atom": 1.5, "centre_eV": -10.37, "lower_mark_eV": -11.0, "upper_mark_eV": -7.9}, "Sb 5p": {"electrons_per_atom": 3.9, "centre_eV": -3.61, "lower_mark_eV": -5.0, "upper_mark_eV": -1.9}}, "states_at_the_fermi_level_per_eV_per_atom": 0.71, "mean_states_per_eV_per_atom_in_ranges_from_the_fermi_level": {"−1.5 to 0 eV": 0.5, "−0.3 to 0 eV": 0.58, "0 to 0.3 eV": 0.87, "0 to 1.5 eV": 0.9}, "shares_at_the_fermi_level_percent": {"Sc 3d": 90, "Ge 4p": 2, "Sb 5p": 1, "the rest": 7}, "states_at_the_fermi_level_per_eV_per_atom_of_its_element": {"Sc 3d": 1.01, "Ge 4s": 0.004, "Ge 4p": 0.061, "Sb 5s": 0.005, "Sb 5p": 0.051}}, "structure": {"cell": {"a": 8.188, "c": 5.923}, "sites": [["Sc", "3f", 0.2435, 0, 0], ["Sc", "3g", 0.7585, 0, 0.5], ["Sc", "4h", "1/3", "2/3", 0.2406], ["Ge", "3f", 0.6134, 0, 0], ["Sb", "3g", 0.3937, 0, 0.5]], "relaxed_in": "r²SCAN", "starting_structure": "a calculated one from the Alexandria database"}, "ground_state": {"method": "r²SCAN", "program": "our DFT code", "energy_above_hull_meV_per_atom": 30, "magnetic_order": "none"}, "notes_on_the_results": {"notes": ["Within 1.5 eV of the Fermi level the density of states, per eV and atom and averaged over about 0.1 eV, is highest (1.24) at +1.00 eV. Within 1.5 eV of the Fermi level it is lowest (0.14) at −1.05 eV."]}, "run_times": {"this_property": ["Our DFT code, r²SCAN single point with density of states (16 atoms, 150 k-points, 1,100-point k-mesh for the density of states): 50 s on 16 vCPUs (AMD EPYC)."]}}